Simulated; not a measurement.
{"formula": "Cr(NH3)3Br3", "space_group": "P-1", "property": "relaxed structure and formation energy", "method": {"name": "r²SCAN+U+rVV10 (U = 1 eV on Cr)", "program": "dft", "known_error": "On molecular and organic crystals with hydrogen in our tests, none with a Hubbard U, it put 14 formation energies 0.1 eV per atom below their measured enthalpies, and made volumes 5% too small, on average. Its competing phases and elements may have used any of our builds. Put on one zero, their energies agreed within 0.13 meV per atom in nine of ten, but about one magnetic run in fifty ended in another state."}, "notes": ["The hull is built from a list of measured and predicted phases of these elements, in the same method. Most of those were relaxed by a learned potential and then loosely by DFT, which in a few left the potential's cell as it was.", "The energies of the metals with a U, and of O₂, F₂ and Cl₂, each have a shift that is fitted to measured formation enthalpies.", "The formation energy leaves out zero-point energy, which matters with so much hydrogen, and in our tests those of compounds rich in N–H bonds lay 0.06 to 0.19 eV per atom below their measured enthalpies.", "A label such as Cr1 counts that element's sites, in the structure's order.", "Our list of phases has no other structure of this formula, so none was compared.", "In our tests on oxides, the gap in r²SCAN with a U missed measured ones by 0.5 eV on average, and was about as often too wide as too narrow.", "r²SCAN+U+rVV10 can choose the wrong magnetic order, or give one to a crystal that really has none."], "caution": "Some of these results are doubtful; see the notes after them.", "structure": {"cell": {"a": 5.852, "b": 6.802, "c": 9.905, "alpha": 85.6, "beta": 86.72, "gamma": 84.47}, "sites": [["Cr", "1a", 0, 0, 0], ["Cr", "1h", 0.5, 0.5, 0.5], ["N", "2i", 0.1979, 1.0068, 0.8172], ["N", "2i", 0.2042, 0.755, 0.079], ["N", "2i", 0.2593, 0.3327, 0.4296], ["H", "2i", 0.1311, 0.9342, 0.7446], ["H", "2i", 0.1361, 0.6242, 0.0709], ["H", "2i", 0.1246, 0.3103, 0.4976], ["H", "2i", 0.2285, 0.765, 0.1798], ["H", "2i", 0.2156, 0.1492, 0.7793], ["H", "2i", 0.1884, 0.3934, 0.3427], ["H", "2i", 0.3611, 0.9419, 0.8293], ["H", "2i", 0.3656, 0.7407, 0.0333], ["H", "2i", 0.3312, 0.1949, 0.409], ["Br", "2i", 0.2652, 0.8156, 0.4221], ["Br", "2i", 0.2585, 0.2227, 0.0915], ["Br", "2i", 0.2868, 0.5053, 0.7285]], "relaxed_in": "r²SCAN+U+rVV10 (U = 1 eV on Cr)", "before_relaxation": {"source": "a measured one from the Crystallography Open Database", "space_group": "P-1", "cell": {"a": 5.97, "b": 6.841, "c": 9.909, "alpha": 86.18, "beta": 87.3, "gamma": 84.29}, "sites": [["Cr", "1a", 0, 0, 0], ["Cr", "1h", 0.5, 0.5, 0.5], ["N", "2i", 0.1788, 0.9956, 0.8136], ["N", "2i", 0.1954, 0.7491, 0.0726], ["N", "2i", 0.2714, 0.3282, 0.4266], ["H", "2i", 0.097, 0.968, 0.753], ["H", "2i", 0.114, 0.657, 0.093], ["H", "2i", 0.146, 0.347, 0.466], ["H", "2i", 0.249, 0.771, 0.151], ["H", "2i", 0.252, 0.099, 0.803], ["H", "2i", 0.272, 0.354, 0.344], ["H", "2i", 0.28, 0.9, 0.831], ["H", "2i", 0.309, 0.713, 0.022], ["H", "2i", 0.324, 0.206, 0.447], ["Br", "2i", 0.2616, 0.807, 0.4259], ["Br", "2i", 0.2671, 0.2117, 0.0861], ["Br", "2i", 0.29, 0.4934, 0.7255]]}}, "values": {"formation_energy_eV_per_atom": -0.668, "energy_above_hull_meV_per_atom": 0, "band_gap_eV": 2.5, "gap_is_direct": false, "least_direct_gap_eV": 2.6, "density_g_per_cm3": 2.91, "volume_Å3_per_atom": 12.21, "magnetic_order": "ferromagnetic", "kind_of_order_is_decided_in_this_method": false, "net_moment_μB_per_formula_unit": 3.0, "dimensions_of_bonding": 0, "is_polar": false, "nearest_neighbours_Å": {"N–H": 1.02, "Cr–N": 2.08, "H–Br": 2.47}, "neighbours": {"Cr1": "4 N (2 at 2.08 and 2 at 2.09 Å) and 2 Br at 2.49 Å [CrN₄Br₂ octahedron]", "Cr2": "2 N at 2.08 Å (180° apart) and 4 Br (2 at 2.52 and 2 at 2.53 Å) [CrN₂Br₄ octahedron]", "N1, N2 and N3": "3 H at 1.02 Å and 1 Cr at 2.08 to 2.09 Å", "H1, H2 and H6": "1 N at 1.02 Å, facing 1 Br at 2.75 to 2.98 Å (N–H···Br 117 to 141°)", "H3, H5, H7 and H9": "1 N at 1.02 Å, facing 1 Br at 2.51 to 2.64 Å (N–H···Br 145 to 169°)", "H4 and H8": "1 N at 1.02 Å, facing 1 Br at 2.47 to 2.49 Å (N–H···Br 169 to 175°)", "Br1 and Br3": "1 H at 2.47 to 2.51 Å (bonded to another atom) and 1 Cr at 2.52 to 2.53 Å", "Br2": "2 H at 2.49 and 2.53 Å (bonded to other atoms) and 1 Cr at 2.49 Å"}, "lowest_mixture_of_other_formulas": [{"formula": "NH4Br", "space_group": "P-43m", "share_of_atoms": 0.844, "formation_energy_eV_per_atom": -0.6, "structure_is_from": "the Materials Project"}, {"formula": "CrN", "space_group": "R-3m", "share_of_atoms": 0.094, "formation_energy_eV_per_atom": -0.728, "structure_is_from": "the Materials Project"}, {"formula": "CrBr3", "space_group": "R-3", "share_of_atoms": 0.062, "formation_energy_eV_per_atom": -0.996, "structure_is_from": "the Materials Project"}], "energy_above_that_mixture_meV_per_atom": -32}, "measured": ["Measured at an unlisted temperature: a = 5.970 Å, b = 6.841 Å, c = 9.909 Å, α = 86.18°, β = 87.30° and γ = 84.29° (Stork et al., Acta Crystallographica C, 2009; COD 2017268). The relaxed volume is 2.7% smaller. In the measured cell, the relaxed fractional coordinates put every atom but H within 0.15 Å of its measured place, and every H within 0.59 Å. A measured place of H is often rough, above all where it was found with X-rays, which hardly see H and put it too near the atom that it is bonded to.", "Measured: volume 12.55 Å³/atom (293 K, diffraction)."], "notes_on_the_results": {"notes": ["DFT reaches this structure both by itself and after a learned potential has taken the relaxation's first steps. No distortion of lower symmetry was looked for, except any that an order of spins or orbitals brings, so the crystal may be unstable against one.", "Another state ties with parallel spins, which are shown by convention.", "The lowest orders that were compared lie within 1 meV per magnetic atom of each other, so in this method the crystal would order only below about 10 K, if at all, unless other pairs of spins couple more strongly.", "The strongest bonds, judged by their lengths, form separate CrN₄H₁₂Br₂ and CrN₂H₆Br₄ groups, and the shortest contact between those is H–Br at 2.47 Å. Between atoms other than H it is N–Br at 3.49 Å.", "The formation energy is relative to Cr's fitted energy, N₂ molecules, H₂ molecules and solid Br₂.", "The magnetic order is undecided, since the lowest states are too close to rank with confidence.", "The gap depends on the order: in r²SCAN+U+rVV10 and on the same k-points, another state, with opposed spins and no net moment, has a gap that is 0.05 eV wider.", "Occupations of the d shells' natural orbitals, out of 1 for each spin, with U = 1 eV on Cr: Cr1, majority 0.99 × 2, 0.98, 0.39, 0.36 and minority 0.27 × 2, 0.05 × 2, 0.02; Cr2, majority 0.99 × 3, 0.41, 0.38 and minority 0.27, 0.25, 0.07, 0.05 × 2.", "The band gap is indirect, from a point near k = (0.3, 0.03, 0.09) to the zone-boundary point k = (0.5, 0.5, 0). Both edges of the gap belong to the majority spin. The least direct gap within one spin lies at Γ. Here k is in the reciprocal axes of the conventional cell."]}, "run_times": {"relaxation_and_ground_state": ["The learned potential PET-OMat, first guess at the structure, which DFT may not use (32 atoms): 20 s on 4 vCPUs (AMD EPYC).", "r²SCAN+U+rVV10 single point, 18 runs: from 7 s (32 atoms, 24 k-points, spin-polarised, light settings) to 19 s (64 atoms, 16 k-points, spin-polarised, light settings) on 16 vCPUs (AMD EPYC), summing to 3.5 min.", "r²SCAN+U+rVV10 relaxation, 6 runs (spin-polarised): from 23 s (32 atoms, 18 k-points, 8 steps) to 45 s (64 atoms, 60 k-points, 2 steps) on 16 vCPUs (AMD EPYC), summing to 3.0 min.", "r²SCAN+U+rVV10 single point with band energies, 3 runs (32 atoms, 120 k-points, spin-polarised): from 24 s (bands at 15 k-points) to 28 s (bands at 45 k-points) on 16 vCPUs (AMD EPYC), summing to 80 s.", "Together these used 2.1 vCPU-hours."]}}